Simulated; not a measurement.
{"formula": "Ti2O", "space_group": "P-3m1", "property": "optical response and colour of a metal", "method": {"name": "r²SCAN", "program": "dft", "known_error": "In our tests on 21 metals, its reflectance near 633 nm missed the measured one by 4 percentage points in the median, but by 19 to 28 in copper, TiN and AuAl₂, and in an earlier test by 38 in VN."}, "notes": ["The spectrum is that of independent particles, without local fields or spin–orbit coupling. The free electrons' damping isn't calculated, but taken as 0.1 eV. The transitions between bands are smeared by 0.1 eV, and their lifetimes, which would smooth peaks and dips, are left out.", "A reflectance is a flat surface's at normal incidence, and the colour is that of its mirror reflection in daylight. They and ε are means over polarisations. The film is free-standing and has that mean ε, and the sunlight is AM1.5G. The sphere is far smaller than the wavelength, and a value for a range is a mean over photon energy. The dip is the lowest clear local minimum from 390 to 750 nm, and its place is only rough.", "The lowest plasmon is taken as the first energy at which ε₁ rises through zero with an ε₂ under 2, or under 5 if that zero is sharp. The strongest peak of energy loss can lie far higher.", "The remaining notes are on the crystal's structure and ground state.", "A real form can lie above another if it is made at high pressure or temperature. DFT can also misrank two forms, as r²SCAN puts rutile above anatase, and hcp Co above bcc."], "caution": "The crystal's structure or ground state is in some doubt; see the notes after the results.", "values": {"unscreened_plasma_energy_of_free_electrons_eV": 3.8, "least_unscreened_plasma_energy_over_polarisations_eV": 3.19, "polarisation_of_plasmon_and_onset": "along c", "lowest_plasmon_eV": 6.72, "interband_onset_eV": null, "reflectance_percent": {"450 nm": 44, "550 nm": 50, "633 nm": 53, "650 nm": 53}, "permittivity_at_633_nm": {"ε1": 1.4, "ε2": 19}, "dip_in_reflectance": {"wavelength_nm": 400, "reflectance_percent": 43}, "interband_ε2": {"0.5 eV": 19, "0.75 eV": 23, "1 eV": 27, "1.25 eV": 27, "1.5 eV": 24, "2 eV": 19, "3 eV": 13, "5 eV": 6.4}, "colour_CIELAB": {"L*": 76, "a*": 1, "b*": 6, "C*": 6}, "sunlight_absorbed_by_an_opaque_piece_percent": 47, "daylight_through_a_10_nm_film_percent": 27, "width_of_hyperbolic_range_eV": 0.0, "absorption_of_a_small_sphere_in_water_um2_per_um3": {"400 to 700 nm": 16, "700 to 1350 nm": 4.9}, "mean_interband_ε2_from_800_to_2500_nm": 25}, "structure": {"cell": {"a": 2.952, "c": 4.813}, "sites": [["Ti", "2d", "1/3", "2/3", 0.2688], ["O", "1a", 0, 0, 0]], "relaxed_in": "r²SCAN", "starting_structure": "a calculated one from the Materials Project"}, "ground_state": {"method": "r²SCAN", "program": "dft", "energy_above_hull_meV_per_atom": 6, "magnetic_order": "none"}, "notes_on_the_results": {"notes": ["The free electrons' plasma energy is 3.80 eV (3.2 across c and 4.8 along c). The plasmon is given for light polarised along c, where the crystal conducts best. That polarisation's ε₁ first rises through zero at 2.92 eV, but with an ε₂ of 8.4 that is too damped to count as a plasmon. The lowest zero that is sharp, or has little loss, is the plasmon at 6.72 eV. By axis, the lowest plasmons are: none under 8 eV (a zero at 0.54 eV is too damped) across c and 6.72 eV (a zero at 2.92 eV is too damped) along c.", "Up to 8 eV, the mean ε₂ of the transitions between bands has local peaks of 28 at 1.3 eV and 17 at 3.6 eV. For light polarised along c, the ε₂ of the transitions between bands is already over 1 at 0.3 eV, the lowest energy that is looked at, so no onset is given. A clear window, in which it stays under 1 just above the plasmon, is looked for only where the plasmon lies under 5 eV.", "At 633 nm, by axis, ε is 4.4 + 21i across c and −4.6 + 16i along c. Depending on the polarisation, it reflects 51% across c and 57% along c, a contrast of 5 points by the unrounded values.", "The absorption of a small sphere of it in water has no strong, clear peak between 0.5 and 5 eV, but rises to 80 μm² per μm³ by 5 eV. The sphere's plasmon needs ε₁ near −3.5 and a small ε₂.", "From 0.54 eV to 2.91 eV, ε₁ is negative for one polarisation and positive for another, and that is the widest of several such stretches. But to count as hyperbolic it has to be larger in size than ε₂ in both, and no such range is 0.05 eV wide. Within that stretch it comes nearest at 0.69 eV, where ε is 11 + 22i across c and −17 + 34i along c.", "The remaining notes are on the crystal's structure and ground state.", "The crystal lies 6 meV per atom above another structure of this formula, one built by analogy with a form of Ti₆O₂N, in space group Pnnm."]}, "run_times": {"this_property": ["r²SCAN single point with independent-particle optics (3 atoms, 1,944 k-points, 23 empty bands): 8.4 min on 4 vCPUs (Intel Xeon)."]}}